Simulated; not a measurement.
{"property": "binding of a point defect to a dislocation", "host": "BAs", "host_structure": "zinc-blende", "dislocation": "90° Shockley partial", "burgers_vector": "1/6⟨112⟩, 1.95 Å long", "line": "⟨110⟩", "glide_plane": "{111}", "core": "B core", "form": "glide set, with the double-period reconstruction", "defect": "interstitial Be", "series": ["Interstitials at the 90° Shockley partial (B core; double period) in BAs, by defect", "Interstitial Be at the dislocations of BAs, by dislocation"], "definition": "The defect's energy in the perfect crystal less that at its best place found at the core, each over the same cell without it, so that a positive value means attraction. The defect is defined by the atoms added and removed, and may take any shape. The main value has the Fermi level at the middle of each method's own gap, and on each side the charge that HSE06 makes stable there, among those found. The cores' own bands keep their filling.", "cell": "A periodic cell of 576 atoms, 13.5 Å long along the line, has two straight dislocations of opposite sign, joined by a ribbon of intrinsic stacking fault. Each lies 17 Å from the nearest other, and the cell was strained to cancel its mean stress, except along the line. The two cores are chemically unlike, and can carry opposite charges, which shifts each one's electrostatic potential. One dislocation takes the defect.", "method": "Plane-wave PAW DFT in our DFT code, at 0 K, with no vibrations or spin–orbit coupling. Every run has a cutoff of 330 eV (the middle of its fade, and below the program's default for many elements), with our DFT code's larger frozen core for As, and Gaussian smearing of 0.01 eV. r²SCAN relaxed the structures, at its own lattice. The values in HSE06 and a dielectric-dependent r²SCAN hybrid (10.7% exact exchange, which is 1/ε∞ in r²SCAN) are single points on those. Each supercell's energy follows our DFT code's search for lower electronic states, magnetic ones included. The reference is a perfect supercell of 576 atoms with the same length along the line. Forces are under 0.02 eV/Å, at the k-point (¼, ¼, ¼). Charged cells have Kumagai and Oba's correction, with r²SCAN's static permittivity (a mean of 9.4), and the two cells are aligned by the potential at the atoms farthest from the cores. A charge counts only where our own test finds its carriers bound to the defect, and not spread through the cell or along a core. A carrier that only a hybrid's own relaxation would trap is missed.", "search": "At the core the learned potential PET-MAD made 192 relaxations, from unlike hollows and other places and from random leaps. At each charge of the main search another learned potential relaxed 144 starts. In 128 more in all, the interstitial had changed places with a near atom. DFT relaxed 41 structures: the lowest of those, and at other charges its own lowest and some with a bond opened. The perfect crystal was searched likewise, with 26 in DFT.", "known_errors": "This kind of calculation missed its small check against measurements. In Si, r²SCAN binds neutral O 44% and neutral B 90% more strongly than measured, and neutral Au 53% more weakly, though measurements average over sites. A weaker check of sites, mostly against images of nitride alloys, passed with 9 of 10: in eight cases in GaN, AlN and diamond (four from one experiment) r²SCAN puts the solute on the observed side of the core, as its size alone would, and in GaN it picks the dislocation that gathers more Al, but not the one that gathers more Mg. Binding energies in other hosts, and the charge levels, are unchecked. In 15 repeats, a cell with 1.8 times the atoms changed r²SCAN's binding by 0.025 eV (3%) on average, and by up to 0.08 eV (20%) for a charged dopant in GaAs. In 5, a longer line changed it by 0.016 eV (1%) on average. In 29 random cases, two searches from different seeds, one twice as wide and neither with exchanges of atoms, gave main values within 0.05 eV in 25. For a vacancy and an interstitial in SiC they differed by 0.6 and 0.7 eV (19 and 66%). In 6 cases the energy at some charge differed by over 0.1 eV, so the other charges and the levels are less sure. On 67 bindings in 14 semiconductors, r²SCAN in VASP differed by 0.024 eV (2%) on average, and at most by 0.18 eV (43%), for Cu in InP. That leaves out five in which VASP ended in another spin state, and those in which it gave no value. In 58 tests of r²SCAN, PBEsol and RPBE on small cells, these settings gave forces within 0.5% of those at 600 eV with the default cores.", "doubts": ["Some of these results are doubtful; see the notes after them."], "charge": {"at_the_core": 0, "in_the_perfect_crystal": 2}, "binding_energy_eV": {"r²SCAN": 3.57, "HSE06": 3.36, "dielectric-dependent r²SCAN hybrid": 3.64}, "by_charge": {"+2": {"r²SCAN at the core": "3 B + 2 As at 1.98–2.31 Å, 0.0 μB, and metastable, as freeing carriers to a band gains 0.45 eV", "r²SCAN in the perfect crystal": "4 B + 6 As at 2.07–2.47 Å, 0.0 μB"}, "+1": {"r²SCAN at the core": "4 As at 2.17–2.23 Å, 1.0 μB", "r²SCAN in the perfect crystal": "4 B + 6 As at 2.06–2.47 Å, 1.0 μB", "binding_eV": {"r²SCAN": 2.99, "HSE06": 2.8}}, "0": {"r²SCAN at the core": "4 As at 2.17–2.22 Å, 0.0 μB", "r²SCAN in the perfect crystal": "4 B + 6 As at 2.05–2.47 Å, 0.0 μB", "binding_eV": {"r²SCAN": 4.24}}, "−1": {"r²SCAN at the core": "not calculated", "r²SCAN in the perfect crystal": "4 As at 2.13–2.15 Å, 1.0 μB"}, "−2": {"r²SCAN at the core": "changes the other dislocation's bonds, probably by passing carriers to it", "r²SCAN in the perfect crystal": "4 As at 2.13–2.15 Å, 0.0 μB"}}, "charge_levels": {"about": "Transitions between the charges that count, in eV above the perfect crystal's valence edge, so with no shallow, hydrogen-like ones. HSE06 has only the charges that r²SCAN makes stable, or nearly so, in or near its gap, at the core or in the crystal. The core's are given only within the window in which the clean core stays neutral, as judged by the clean array's bands and by opening a bond to trap two carriers.", "r²SCAN": {"crystal's_gap": 1.4, "in_the_perfect_crystal": {"+2/+1": 0.86, "+1/−1": 0.97, "−1/−2": 1.16}, "window": [0.11, 0.54], "at_the_core": "none found", "binding_eV_with_the_Fermi_level_at_the_window's_ends": [2.39, 3.25]}, "HSE06": {"crystal's_gap": 1.84, "in_the_perfect_crystal": {"+2/+1": 1.26, "+1/−1": 1.27, "−1/−2": 1.44}, "window": [0.13, 0.98], "at_the_core": "none found", "binding_eV_with_the_Fermi_level_at_the_window's_ends": [1.78, 3.48]}}, "by_place": {"about": "r²SCAN's binding at each unlike place that it relaxed, with the charge +2 there and in the perfect crystal. It leaves out 2 where the defect didn't hold that charge or the other dislocation changed, which may be lower.", "columns": ["x from the core's middle (Å)", "y", "the clean site's volume (% over the crystal's)", "nearest atoms", "binding (eV)"], "rows": [[-1.0, 0.2, -0.8, "3 B + 2 As at 1.98–2.31 Å"], [-0.5, 0.3, -0.9, "2 B + 2 As at 1.87–2.16 Å"], [-1.2, 2.3, "3 B at 1.81–1.99 Å"], [0.4, 0.3, -0.4, "2 B + 2 As at 1.90–2.34 Å"], [1.2, 2.2, "3 B + 1 As at 1.85–2.26 Å"], [2.0, 1.0, -4.2, "4 B + 1 As at 1.83–2.21 Å"], [2.4, -1.9, 3.8, "4 B + 4 As at 1.97–2.46 Å"], [-2.5, 0.1, 0.0, "4 As at 2.12–2.23 Å"]]}, "structures_in_r²SCAN": {"about": "Of the main states. Atoms are given in Å from the guest, with z along the line, and at the core y normal to {111}. The crystal's nearest neighbours are 2.07 Å apart. An interstitial's clean site is the six nearest atoms of the clean cell. A Löwdin charge depends on its basis, and suits only a comparison of the two places.", "clean_core": {"period_ang": 6.77, "in_6.77_ang_of_line": {"rings_of_3_4_5_or_7_atoms": {"5": 4, "7": 8}, "atoms_without_their_four_usual_neighbours": {"B bonded to 3 As and 1 B": 4}}, "shortest_and_longest_bonds_ang": {"B–As": [2.0, 2.22], "B–B": [1.79, 1.79]}, "least_and_greatest_bond_angle_deg": [91, 134]}, "at_the_core": {"ang_from_the_core's_middle": 2.7, "side": "away from the extra half-plane (stretched)", "clean_site's_Voronoi_volume_percent_over_the_crystal's": 3.6, "nearest_atoms": "4 As at 2.17–2.22 Å", "host_atoms_that_moved_over_0.3_bonds": 2, "Lowdin_charge_e": 1.38, "moment_added_to_the_cell_muB": 0.0, "atoms": ["Be 0.00 0.00 0.00", "As 1.19 -0.68 -1.69", "As -2.05 -0.74 0.12", "As -0.60 2.06 -0.54", "As 1.18 -0.67 1.75", "B 1.04 2.64 0.39", "B 0.25 0.04 -3.39", "B 1.12 -2.78 -1.63", "B -1.96 -2.82 0.11", "B -3.06 -0.02 -1.57", "B 0.21 0.00 3.44", "B 1.11 -2.78 1.77", "B 0.34 3.05 1.73", "B -3.02 -0.02 1.84", "B 3.23 -0.04 -1.62", "B 3.23 -0.04 1.80", "B -2.43 2.79 0.16"]}, "in_the_perfect_crystal": {"nearest_atoms": "4 B + 6 As at 2.07–2.47 Å", "host_atoms_that_moved_over_0.3_bonds": 0, "Lowdin_charge_e": 1.6, "moment_added_to_the_cell_muB": 0.0, "charge_correction_eV": 0.37, "atoms": ["Be 0.00 0.00 0.00", "B -1.95 -0.69 0.00", "B 0.00 2.07 0.00", "B 0.98 -0.69 -1.69", "B 0.98 -0.69 1.70", "As -2.01 1.42 0.00", "As -1.00 -1.42 -1.74", "As 1.01 1.42 -1.74", "As -1.00 -1.42 1.74", "As 1.01 1.42 1.74", "As 2.02 -1.42 0.00"]}}, "notes_on_the_results": {"doubts": ["In r²SCAN the clean cell would itself take up charge at that Fermi level, so the neutral line isn't the true reference there."]}, "run_times": ["r²SCAN relaxation of the host alone in the dipole's cell, with a search for lower electronic states, in our DFT code (576 atoms): 20 s on one H100.", "a search of a defect's sites and shapes, with the learned potential PET-MAD, 2 runs (576 atoms): 427 to 677 s each on 16 vCPUs (AMD EPYC).", "r²SCAN relaxation of the defect in the dipole's cell, with a search for lower electronic states, in our DFT code, 41 runs (577 atoms): 21 to 117 s each on one H100.", "relaxations with a learned potential, and not DFT, 16 runs (577 atoms): 5 to 38 s each on one shared H100.", "r²SCAN relaxation of the host after the guest has left, in the dipole's cell, with a search for lower electronic states, in our DFT code, 4 runs (576 atoms): 25 to 55 s each on one H100.", "HSE06 single point of the defect in the dipole's cell, with a search for lower electronic states, in our DFT code, 2 runs (577 atoms): 35 to 47 s each on one H100.", "HSE06 single point of the host alone in the dipole's cell, with a search for lower electronic states, in our DFT code (576 atoms): 34 s on one H100.", "r²SCAN relaxation of carriers that the clean core traps, in the dipole's cell, with a search for lower electronic states, in our DFT code, 2 runs (576 atoms): 23 to 40 s each on one H100.", "dielectric-dependent r²SCAN hybrid single point of the defect in the dipole's cell, with a search for lower electronic states, in our DFT code (577 atoms): 46 s on one H100.", "dielectric-dependent r²SCAN hybrid single point of the host alone in the dipole's cell, with a search for lower electronic states, in our DFT code (576 atoms): 42 s on one H100.", "r²SCAN relaxation of the host alone in the perfect supercell, with a search for lower electronic states, in our DFT code (576 atoms): 20 s on one H100.", "r²SCAN relaxation of the defect in the perfect supercell, with a search for lower electronic states, in our DFT code, 26 runs (577 atoms): 22 to 67 s each on one H100.", "HSE06 single point of the defect in the perfect supercell, with a search for lower electronic states, in our DFT code, 4 runs (577 atoms): 38 to 42 s each on one H100.", "HSE06 single point of the host alone in the perfect supercell, with a search for lower electronic states, in our DFT code (576 atoms): 38 s on one H100.", "dielectric-dependent r²SCAN hybrid single point of the defect in the perfect supercell, with a search for lower electronic states, in our DFT code (577 atoms): 46 s on one H100.", "dielectric-dependent r²SCAN hybrid single point of the host alone in the perfect supercell, with a search for lower electronic states, in our DFT code (576 atoms): 47 s on one H100."]}